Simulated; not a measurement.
{"formula": "SmBO3", "space_group": "P-1", "property": "surface energy and band edges", "of": {"face": "(0 0 1)", "termination": "2 O, with Sm at 0.36 Å beneath it as cut"}, "method": {"name": "r²SCAN on a slab, with HSE06 for the band edges that are marked so", "program": "our DFT code", "known_error": "In our tests on ten faces, ionisation energies were on average 0.4 eV off in HSE06 and 0.8 in r²SCAN, and up to 1.1 and 1.7 too low (MgO), and seven faces' affinities 0.3 and 0.4 eV off on average, and up to 0.9 and 1.2; the surface energy is untested."}, "notes": ["The band edges are the crystal's own, and leave out the face's states in the gap.", "The cut breaks 15.6 Sm–O (2.45 to 2.52 Å) bonds per nm², for the two new faces together.", "The band edges leave out the 4f levels of Sm, which may really lie in the gap and set the ionisation energy or the affinity.", "The slab is bare and stoichiometric. A learned potential (PET-OMat) chose its cut and starting positions, from which r²SCAN relaxed it, with its middle held. A reconstruction may have been missed.", "The remaining notes are on the crystal's structure and ground state.", "A measured crystal that otherwise matches it is reported with a distortion to a lower symmetry, which the calculated one lacks.", "A real form can lie above another if it is made at high pressure or temperature. DFT can also misrank two forms, as r²SCAN puts rutile above anatase, and hcp Co above bcc.", "Sm is calculated as trivalent, with its 4f electrons held in the core, so their moment and levels are left out. Its PAW file is pslibrary's, regenerated with an added f projector that was set by agreement with VASP.", "Sm's empty 4f level may really lie below the conduction band, and narrow the gap.", "The gap in r²SCAN is usually too narrow, unless a real 4f level lies inside it."], "caution": "Some of these results are doubtful; see the notes after them.", "values": {"surface_energy_J_per_m2": 0.77, "ionisation_energy_eV": 6.5, "electron_affinity_eV": 0.7, "ionisation_energy_hse06_eV": 7.29, "electron_affinity_hse06_eV": 0.32, "gap_at_face_eV": 5.13, "filled_surface_states_above_valence_top_eV": 0.34, "empty_surface_states_below_conduction_bottom_eV": 0.34, "tensile_surface_stress_averaged_over_directions_N_per_m": 1.7, "outer_atoms_move_out_from_slab_middle_A": {"O": -0.02}}, "structure": {"cell": {"a": 6.234, "b": 6.487, "c": 6.492, "alpha": 93.09, "beta": 107.9, "gamma": 107.44}, "sites": [["Sm", "2i", 0.0589, 0.3455, 0.271], ["Sm", "2i", 0.4377, 0.2178, 0.8133], ["B", "2i", 0.0228, 0.7861, 0.2405], ["B", "2i", 0.4906, 0.2712, 0.2763], ["O", "2i", 0.0305, 0.0262, 0.7706], ["O", "2i", 0.0892, 0.3636, 0.6464], ["O", "2i", 0.1499, 0.7169, 0.1281], ["O", "2i", 0.3752, 0.3845, 0.1279], ["O", "2i", 0.3781, 0.8343, 0.7971], ["O", "2i", 0.4541, 0.2662, 0.4708]], "relaxed_in": "r²SCAN", "starting_structure": "a calculated one from the Materials Project", "slab": {"atoms": 60, "thickness_A": 18.3, "surface_cell": {"a": 6.23, "b": 6.49, "gamma": 107.4}}}, "ground_state": {"method": "r²SCAN", "program": "our DFT code", "energy_above_hull_meV_per_atom": 10, "magnetic_order_without_4f_moments": "none"}, "notes_on_the_results": {"notes": ["The lowest of the face's empty states lies only 1.03 eV under the vacuum level, and so may reach well outside the face.", "The remaining notes are on the crystal's structure and ground state.", "The crystal lies 10 meV per atom above another structure of this formula, one built by analogy with a form of GdBO₃, in space group C2/c."]}, "run_times": {"this_property": ["The learned potential PET-OMat, first guess at the structure, which DFT may not use (20 atoms): 14 s on 4 vCPUs (AMD EPYC).", "The learned potential PET-OMat, screening and relaxations of candidate slabs, 3 runs (at most 128 atoms): from 2.4 min (1 face) to 16 min (12 faces) on 16 vCPUs (AMD EPYC), summing to 21 min.", "Our DFT code, r²SCAN relaxation in a fixed cell, 8 runs (9 k-points, cell with vacuum): from 12 s (40 atoms, 5 steps) to 26 s (60 atoms, 6 steps) on 16 vCPUs (AMD EPYC), summing to 2.9 min.", "Our DFT code, r²SCAN single point, 10 runs: from 7 s (20 atoms, 80 k-points) to 36 s (60 atoms, 16 k-points, cell with vacuum) on 16 vCPUs (AMD EPYC), summing to 3.5 min.", "Our DFT code, r²SCAN single point, 6 runs: from 13 s to 21 s (both of those: 40 atoms, 4 k-points, cell with vacuum) on 4 vCPUs (AMD EPYC), summing to 92 s.", "Our DFT code, r²SCAN single point with band energies, 4 runs (60 atoms, 16 k-points, bands at 20 k-points, cell with vacuum): 40 to 48 s each on 16 vCPUs (AMD EPYC), summing to 2.8 min.", "Our DFT code, r²SCAN single point with band energies, 2 runs (20 atoms, bands at 1 k-point): 10 s (3×3×3 k-mesh) and 11 s (36 k-points) on 4 vCPUs (AMD EPYC).", "Our DFT code, HSE06 single point with band energies (20 atoms, 3×3×3 k-mesh, bands at 4 k-points): 90 s on 16 vCPUs (AMD EPYC).", "Our DFT code, HSE06 single point, 4 runs (40 atoms, 4 k-points, cell with vacuum): 2.6 to 5.0 min each on 16 vCPUs, summing to 15 min.", "Together these used 13 vCPU-hours.", "These runs were for 4 cuts of its faces together."]}}